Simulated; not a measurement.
{"formula": "Mn3In2O8", "space_group": "P-1", "property": "plasma frequency and Fermi velocity", "method": {"name": "r²SCAN+U (U = 1.7 eV on Mn)", "program": "The DFT code and BoltzTraP2 26.3.1", "known_error": "In our tests on 28 metals, its plasma frequencies missed the measured ones by 13% in the median and were mostly too high, most of all in the magnets Fe and FeSn, at 1.7 and 2.6 times the measured."}, "notes": ["BoltzTraP2 interpolated the bands from 1922 irreducible k-points. The sums over the Fermi surface are at 300 K, without spin–orbit coupling. The plasma frequency is Drude's, unscreened. All electrons are taken to have one mean free path λ, which isn't calculated. Correlations that make electrons heavier are left out.", "These figures depend on the U, and this method can leave a real Mott insulator metallic.", "These are the figures of the magnetic order that is given, and can change much with that order.", "The remaining notes are on the crystal's structure and ground state.", "r²SCAN+U can choose the wrong magnetic order, or give one to a crystal that really has none.", "With a U, an order of the d orbitals can distort a crystal far more than it really does."], "caution": "Some of these results are doubtful; see the notes after them.", "structure": {"cell": {"a": 4.944, "b": 5.998, "c": 6.004, "alpha": 117.53, "beta": 91.83, "gamma": 106.84}, "sites": [["Mn", "1a", 0, 0, 0], ["Mn", "2i", 0.4992, 0.996, 0.7397], ["In", "2i", 0.1569, 0.4433, 0.7237], ["O", "2i", 0.1081, 0.7658, 0.1042], ["O", "2i", 0.1199, 0.7589, 0.6443], ["O", "2i", 0.4059, 0.203, 0.0974], ["O", "2i", 0.413, 0.2024, 0.6011]], "relaxed_in": "r²SCAN+U (U = 1.7 eV on Mn)", "starting_structure": "a calculated one from the Alexandria database"}, "values": {"plasma_frequency_eV": 1.25, "rms_fermi_velocity_1e5_m_per_s": 1.74, "resistivity_times_mean_free_path_1e-16_ohm_m2": 61.8, "lowest_plasma_frequency_eV": 0.58, "highest_plasma_frequency_eV": 1.8, "resistivity_times_mean_free_path_along_best_axis_1e-16_ohm_m2": 35.3, "resistivity_times_mean_free_path_along_worst_axis_1e-16_ohm_m2": 198, "spin_polarisation_of_current_percent": 100}, "ground_state": {"method": "r²SCAN+U", "program": "dft", "energy_above_hull_meV_per_atom": 59, "magnetic_order": "ferrimagnetic", "kind_of_order_is_decided_in_this_method": false}, "notes_on_the_results": {"notes": ["The plasma frequency is 1.80 eV at 2° from c, 1.05 at 27° from b and 0.58 at 9° from the normal to the bc plane, with a root mean square of 1.25.", "The resistivity times λ is 35.3 × 10⁻¹⁶ Ω m² at 3° from c, 66.2 at 26° from the normal to the ac plane and 198 at 6° from the normal to the bc plane, with a harmonic mean of 61.8.", "The mean plasma frequency is 1.25 eV for the majority spin and 0.00 eV for the minority spin, which add in squares. In these sums the two spins have 0.23 and 0.00 states per eV and atom. With one relaxation time, the current's spin polarisation is 100%, in favour of the majority spin.", "In this method it has few carriers, whose number rests on a slight overlap of the bands, so these figures are only rough.", "The remaining notes are on the crystal's structure and ground state.", "Started from a learned potential's guess instead, DFT relaxes the crystal into another form, with space group C2/m and 12.04 Å³ per atom, which is 18 meV per atom lower, and which the energy above the hull doesn't count.", "The magnetic order is undecided, since the lowest states are too close to rank with confidence.", "The crystal comes out as a metal with its U, which suits insulators: a U favours moments, and an order of charges or orbitals that would open a gap can be missed.", "Another order lies too close to the ground state for the kind of order to be decided.", "r²SCAN+U can leave a compound of trivalent Mn without a gap, and in another magnetic order, where the real one is an insulating antiferromagnet.", "The search for its ground state included starts in which octahedra of Mn had been given a Jahn–Teller distortion. Other distortions weren't searched for, so the crystal may be unstable against one.", "Its competing phases had fewer starts in their searches, so one with Mn may have a lower state too, which would raise the energy above the hull."]}, "run_times": {"this_property": ["r²SCAN+U single point with band energies, 6 runs (13 atoms, 630 k-points, spin-polarised): from 37 s (bands at 320 k-points) to 96 s (bands at 961 k-points) on 16 vCPUs (Intel Xeon), summing to 6.5 min.", "BoltzTraP2, band interpolation and Boltzmann transport, 3 runs (13 atoms, 2 bands): from 6 s (260 irreducible k-points) to 17 s (1,922 irreducible k-points) on 4 vCPUs, summing to 29 s.", "Together these used 1.8 vCPU-hours."]}}